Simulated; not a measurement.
{"material": "amorphous Sm₀.₇Si₀.₃O₁.₆₅ on 4H-SiC", "family": "amorphous insulators on GaN and silicon carbide", "design": {"channel": "4H-SiC", "host": "Sm", "guest": "Si", "share": 0.3, "nitrogen": 0}, "what": "one periodic stack of amorphous Sm₀.₇Si₀.₃O₁.₆₅ and 4H-SiC(0001), with two interfaces", "formula": "Sm26C120H24O73Si131", "method": "Quenched from the melt with the learned potential PET-MAD, and partly relaxed in r²SCAN (our DFT code) with the channel's inner planes held. The barriers use this stack's line-up, HSE06 edges for the channel, and dielectric-dependent PBE0 edges for the vibrating glass. The channel is two mirrored halves, whose backs are capped with hydrogen and face each other across a gap.", "check_against_measurements": {"summary": "Barriers for holes were compared with 18 photoemission values from three groups, mostly of simple oxides on GaN. A change of insulator within one group's values was 0.63 eV off, against 1.03 eV for predicting no change, but among the metal oxides alone it was hardly better than predicting no change. Barriers for electrons failed the same check (1.6 eV off, no better than no change), and oxynitrides, the interface's own dipole and the other properties are unchecked.", "properties": {"barrier for holes": {"bar": "missed, with an error in a change of 0.63 eV, where 0.5 was allowed and predicting no change gives 1.03", "least_change_taken_as_resolved": "0.65 eV"}}, "failed": {"barrier for electrons": "an error in a change of 1.63 eV, against a bar of 0.50 and 1.60 for predicting no change"}}, "known_limit": "Against 12 measured cases on GaN and SiC, ten of this method's conduction edges were within about 0.8 eV, as often high as low. MgO's was about 3 eV too low, and that of an oxide of Al and Ti 1.5 eV too high. So a change in the barrier for electrons between insulators was no better than predicting none. Where our DFT code holds a lanthanide's 4f shell in the core, it uses pslibrary's PAW files with an added f projector. That projector was set by agreement with VASP, so a repeat in VASP isn't wholly independent.", "caveats": ["The learned potential treated Sm as Y. DFT has Sm with its 4f shell in the core, so the edges leave out any 4f levels.", "By our own rule, a cell is partly crystallised if its cations' strongest Bragg peak is over half a perfect crystal's. Glassy ones have 0.15 to 0.4 of it, and some lie between.", "The hybrid's gaps of these glasses can miss those of real films by about 2 eV either way. Silica's is 9.9 eV against a measured 8.9 (Afanas'ev and Stesmans, 2000), and MgO's barriers on GaN are 2.3 eV for holes and 0.1 for electrons, against a measured 1.2 and 2.8 (Supardan and colleagues, 2019)."], "quench_ps": 13.8, "partly_crystallised": false, "strongest_bragg_peak_of_the_cations": 0.296, "barriers_ev": {"electrons": -0.139, "holes": 3.107}, "r2scan_gap_at_one_k_point_ev": 1.999, "largest_force_left_ev_angstrom": 0.379, "structure_from_learned_potential": {"lattice_angstrom": [[9.228, 5.328, 0.0], [-9.228, 5.328, 0.0], [0.0, 0.0, 46.084]], "sites_fractional": [["Si", 0.0027, 0.4958, 0.5975], ["Si", 0.1647, 0.8287, 0.5962], ["Si", 0.0014, 0.0124, 0.5976], ["Si", 0.1803, 0.3367, 0.594], ["Si", 0.3355, 0.6707, 0.5923], ["Si", 0.3259, 0.1593, 0.594], ["Si", 0.5047, 0.514, 0.592], ["Si", 0.6697, 0.8398, 0.5928], ["Si", 0.4961, 0.9996, 0.5948], ["Si", 0.6628, 0.338, 0.5962], ["Si", 0.8352, 0.6698, 0.5972], ["Si", 0.8284, 0.1688, 0.5956], ["C", 0.1648, 0.6638, 0.5815], ["C", 0.3302, 0.996, 0.5807], ["C", 0.1672, 0.1672, 0.5799], ["C", 0.3367, 0.5062, 0.5792], ["C", 0.5012, 0.837, 0.5799], ["C", 0.4961, 0.3374, 0.5823], ["C", 0.673, 0.6736, 0.58], ["C", 0.8336, 0.0055, 0.5814], ["C", 0.6633, 0.1704, 0.5817], ["C", 0.8355, 0.5008, 0.5832], ["C", 0.001, 0.8391, 0.5837], ["C", 0.0036, 0.3314, 0.5826], ["Si", 0.1656, 0.6659, 0.5403], ["Si", 0.3322, 0.9988, 0.5401], ["Si", 0.166, 0.166, 0.5398], ["Si", 0.3335, 0.5007, 0.539], ["Si", 0.5002, 0.8343, 0.5394], ["Si", 0.4993, 0.334, 0.5404], ["Si", 0.6684, 0.668, 0.5396], ["Si", 0.8339, 0.0013, 0.5403], ["Si", 0.6662, 0.1676, 0.5405], ["Si", 0.8342, 0.5001, 0.5412], ["Si", 0.0003, 0.8349, 0.5415], ["Si", 0.0003, 0.3328, 0.5409], ["C", 0.1667, 0.5, 0.5265], ["C", 0.3333, 0.8333, 0.5265], ["C", 0.1667, 1.0, 0.5265], ["C", 0.3333, 0.3333, 0.5265], ["C", 0.5, 0.6667, 0.5265], ["C", 0.5, 0.1667, 0.5265], ["C", 0.6667, 0.5, 0.5265], ["C", 0.8333, 0.8333, 0.5265], ["C", 0.6667, 1.0, 0.5265], ["C", 0.8333, 0.3333, 0.5265], ["C", 0.0, 0.6667, 0.5265], ["C", 0.0, 0.1667, 0.5265], ["Si", 0.1667, 0.5, 0.4854], ["Si", 0.3333, 0.8333, 0.4854], ["Si", 0.1667, 1.0, 0.4854], ["Si", 0.3333, 0.3333, 0.4854], ["Si", 0.5, 0.6667, 0.4854], ["Si", 0.5, 0.1667, 0.4854], ["Si", 0.6667, 0.5, 0.4854], ["Si", 0.8333, 0.8333, 0.4854], ["Si", 0.6667, 1.0, 0.4854], ["Si", 0.8333, 0.3333, 0.4854], ["Si", 0.0, 0.6667, 0.4854], ["Si", 0.0, 0.1667, 0.4854], ["C", 0.1667, 0.6667, 0.4717], ["C", 0.3333, 0.0, 0.4717], ["C", 0.1667, 0.1667, 0.4717], ["C", 0.3333, 0.5, 0.4717], ["C", 0.5, 0.8333, 0.4717], ["C", 0.5, 0.3333, 0.4717], ["C", 0.6667, 0.6667, 0.4717], ["C", 0.8333, 0.0, 0.4717], ["C", 0.6667, 0.1667, 0.4717], ["C", 0.8333, 0.5, 0.4717], ["C", 0.0, 0.8333, 0.4717], ["C", 0.0, 0.3333, 0.4717], ["Si", 0.1667, 0.6667, 0.4307], ["Si", 0.3333, 0.0, 0.4307], ["Si", 0.1667, 0.1667, 0.4307], ["Si", 0.3333, 0.5, 0.4307], ["Si", 0.5, 0.8333, 0.4307], ["Si", 0.5, 0.3333, 0.4307], ["Si", 0.6667, 0.6667, 0.4307], ["Si", 0.8333, 0.0, 0.4307], ["Si", 0.6667, 0.1667, 0.4307], ["Si", 0.8333, 0.5, 0.4307], ["Si", 0.0, 0.8333, 0.4307], ["Si", 0.0, 0.3333, 0.4307], ["C", 1.0, 0.5, 0.4172], ["C", 0.1667, 0.8333, 0.4172], ["C", 0.0, 0.0, 0.4172], ["C", 0.1667, 0.3333, 0.4172], ["C", 0.3333, 0.6667, 0.4172], ["C", 0.3333, 0.1667, 0.4172], ["C", 0.5, 0.5, 0.4172], ["C", 0.6667, 0.8333, 0.4172], ["C", 0.5, 1.0, 0.4172], ["C", 0.6667, 0.3333, 0.4172], ["C", 0.8333, 0.6667, 0.4172], ["C", 0.8333, 0.1667, 0.4172], ["Si", 1.0, 0.5, 0.3761], ["Si", 0.1667, 0.8333, 0.3761], ["Si", 0.0, 0.0, 0.3761], ["Si", 0.1667, 0.3333, 0.3761], ["Si", 0.3333, 0.6667, 0.3761], ["Si", 0.3333, 0.1667, 0.3761], ["Si", 0.5, 0.5, 0.3761], ["Si", 0.6667, 0.8333, 0.3761], ["Si", 0.5, 1.0, 0.3761], ["Si", 0.6667, 0.3333, 0.3761], ["Si", 0.8333, 0.6667, 0.3761], ["Si", 0.8333, 0.1667, 0.3761], ["C", 0.1667, 0.6667, 0.3624], ["C", 0.3333, 0.0, 0.3624], ["C", 0.1667, 0.1667, 0.3624], ["C", 0.3333, 0.5, 0.3624], ["C", 0.5, 0.8333, 0.3624], ["C", 0.5, 0.3333, 0.3624], ["C", 0.6667, 0.6667, 0.3624], ["C", 0.8333, 0.0, 0.3624], ["C", 0.6667, 0.1667, 0.3624], ["C", 0.8333, 0.5, 0.3624], ["C", 0.0, 0.8333, 0.3624], ["C", 0.0, 0.3333, 0.3624], ["H", 0.1667, 0.6667, 0.3392], ["H", 0.3333, 0.0, 0.3392], ["H", 0.1667, 0.1667, 0.3392], ["H", 0.3333, 0.5, 0.3392], ["H", 0.5, 0.8333, 0.3392], ["H", 0.5, 0.3333, 0.3392], ["H", 0.6667, 0.6667, 0.3392], ["H", 0.8333, 0.0, 0.3392], ["H", 0.6667, 0.1667, 0.3392], ["H", 0.8333, 0.5, 0.3392], ["H", 0.0, 0.8333, 0.3392], ["H", 0.0, 0.3333, 0.3392], ["Si", 0.0032, 0.5005, 0.9992], ["Si", 0.1691, 0.8347, 0.0005], ["Si", 0.0014, 0.9998, 0.0036], ["Si", 0.166, 0.3322, 0.9991], ["Si", 0.3356, 0.6729, 0.9991], ["Si", 0.3381, 0.1708, 0.9992], ["Si", 0.498, 0.5028, 0.9984], ["Si", 0.6699, 0.8354, 0.0005], ["Si", 0.5033, 0.0045, 1.0], ["Si", 0.6701, 0.336, 0.9982], ["Si", 0.8318, 0.6668, 0.9994], ["Si", 0.834, 0.1669, 0.0027], ["C", 0.1683, 0.668, 0.0138], ["C", 0.3357, 0.003, 0.0134], ["C", 0.1698, 0.1683, 0.0137], ["C", 0.3316, 0.5019, 0.0126], ["C", 0.5036, 0.837, 0.0131], ["C", 0.5035, 0.3373, 0.0126], ["C", 0.6656, 0.6676, 0.0131], ["C", 0.8343, 0.0005, 0.0156], ["C", 0.6686, 0.1703, 0.0138], ["C", 0.8353, 0.5009, 0.0129], ["C", 0.0006, 0.8326, 0.014], ["C", 0.0013, 0.3336, 0.0136], ["Si", 0.1668, 0.6667, 0.0545], ["Si", 0.3338, 0.0007, 0.0544], ["Si", 0.168, 0.1676, 0.0548], ["Si", 0.3329, 0.5004, 0.0539], ["Si", 0.5003, 0.8336, 0.0544], ["Si", 0.501, 0.3343, 0.0539], ["Si", 0.666, 0.6663, 0.0543], ["Si", 0.833, 0.9997, 0.0558], ["Si", 0.6667, 0.1677, 0.0548], ["Si", 0.8334, 0.4999, 0.054], ["Si", 1.0, 0.8326, 0.0549], ["Si", 0.0007, 0.334, 0.0547], ["C", 0.1667, 0.5, 0.0682], ["C", 0.3333, 0.8333, 0.0682], ["C", 0.1667, 1.0, 0.0682], ["C", 0.3333, 0.3333, 0.0682], ["C", 0.5, 0.6667, 0.0682], ["C", 0.5, 0.1667, 0.0682], ["C", 0.6667, 0.5, 0.0682], ["C", 0.8333, 0.8333, 0.0682], ["C", 0.6667, 1.0, 0.0682], ["C", 0.8333, 0.3333, 0.0682], ["C", 0.0, 0.6667, 0.0682], ["C", 0.0, 0.1667, 0.0682], ["Si", 0.1667, 0.5, 0.1093], ["Si", 0.3333, 0.8333, 0.1093], ["Si", 0.1667, 1.0, 0.1093], ["Si", 0.3333, 0.3333, 0.1093], ["Si", 0.5, 0.6667, 0.1093], ["Si", 0.5, 0.1667, 0.1093], ["Si", 0.6667, 0.5, 0.1093], ["Si", 0.8333, 0.8333, 0.1093], ["Si", 0.6667, 1.0, 0.1093], ["Si", 0.8333, 0.3333, 0.1093], ["Si", 0.0, 0.6667, 0.1093], ["Si", 0.0, 0.1667, 0.1093], ["C", 0.1667, 0.6667, 0.123], ["C", 0.3333, 0.0, 0.123], ["C", 0.1667, 0.1667, 0.123], ["C", 0.3333, 0.5, 0.123], ["C", 0.5, 0.8333, 0.123], ["C", 0.5, 0.3333, 0.123], ["C", 0.6667, 0.6667, 0.123], ["C", 0.8333, 0.0, 0.123], ["C", 0.6667, 0.1667, 0.123], ["C", 0.8333, 0.5, 0.123], ["C", 0.0, 0.8333, 0.123], ["C", 0.0, 0.3333, 0.123], ["Si", 0.1667, 0.6667, 0.1639], ["Si", 0.3333, 0.0, 0.1639], ["Si", 0.1667, 0.1667, 0.1639], ["Si", 0.3333, 0.5, 0.1639], ["Si", 0.5, 0.8333, 0.1639], ["Si", 0.5, 0.3333, 0.1639], ["Si", 0.6667, 0.6667, 0.1639], ["Si", 0.8333, 0.0, 0.1639], ["Si", 0.6667, 0.1667, 0.1639], ["Si", 0.8333, 0.5, 0.1639], ["Si", 0.0, 0.8333, 0.1639], ["Si", 0.0, 0.3333, 0.1639], ["C", 1.0, 0.5, 0.1775], ["C", 0.1667, 0.8333, 0.1775], ["C", 0.0, 0.0, 0.1775], ["C", 0.1667, 0.3333, 0.1775], ["C", 0.3333, 0.6667, 0.1775], ["C", 0.3333, 0.1667, 0.1775], ["C", 0.5, 0.5, 0.1775], ["C", 0.6667, 0.8333, 0.1775], ["C", 0.5, 1.0, 0.1775], ["C", 0.6667, 0.3333, 0.1775], ["C", 0.8333, 0.6667, 0.1775], ["C", 0.8333, 0.1667, 0.1775], ["Si", 1.0, 0.5, 0.2185], ["Si", 0.1667, 0.8333, 0.2185], ["Si", 0.0, 0.0, 0.2185], ["Si", 0.1667, 0.3333, 0.2185], ["Si", 0.3333, 0.6667, 0.2185], ["Si", 0.3333, 0.1667, 0.2185], ["Si", 0.5, 0.5, 0.2185], ["Si", 0.6667, 0.8333, 0.2185], ["Si", 0.5, 1.0, 0.2185], ["Si", 0.6667, 0.3333, 0.2185], ["Si", 0.8333, 0.6667, 0.2185], ["Si", 0.8333, 0.1667, 0.2185], ["C", 0.1667, 0.6667, 0.2322], ["C", 0.3333, 0.0, 0.2322], ["C", 0.1667, 0.1667, 0.2322], ["C", 0.3333, 0.5, 0.2322], ["C", 0.5, 0.8333, 0.2322], ["C", 0.5, 0.3333, 0.2322], ["C", 0.6667, 0.6667, 0.2322], ["C", 0.8333, 0.0, 0.2322], ["C", 0.6667, 0.1667, 0.2322], ["C", 0.8333, 0.5, 0.2322], ["C", 0.0, 0.8333, 0.2322], ["C", 0.0, 0.3333, 0.2322], ["H", 0.1667, 0.6667, 0.2554], ["H", 0.3333, 0.0, 0.2554], ["H", 0.1667, 0.1667, 0.2554], ["H", 0.3333, 0.5, 0.2554], ["H", 0.5, 0.8333, 0.2554], ["H", 0.5, 0.3333, 0.2554], ["H", 0.6667, 0.6667, 0.2554], ["H", 0.8333, 0.0, 0.2554], ["H", 0.6667, 0.1667, 0.2554], ["H", 0.8333, 0.5, 0.2554], ["H", 0.0, 0.8333, 0.2554], ["H", 0.0, 0.3333, 0.2554], ["Sm", 0.6282, 0.1582, 0.6578], ["Sm", 0.1917, 0.0797, 0.7678], ["O", 0.304, 0.9996, 0.86], ["O", 0.6697, 0.3272, 0.9623], ["O", 0.4295, 0.2083, 0.7658], ["O", 0.6537, 0.8327, 0.6286], ["Sm", 0.0532, 0.5484, 0.8741], ["O", 0.1114, 0.2397, 0.7765], ["O", 0.1036, 0.0729, 0.8721], ["O", 0.7005, 0.8598, 0.9645], ["Si", 0.145, 0.1284, 0.8372], ["O", 0.018, 0.4822, 0.6328], ["O", 0.5135, 0.5519, 0.6284], ["Sm", 0.8378, 0.4399, 0.7965], ["O", 0.0971, 0.3743, 0.8843], ["O", 0.9852, 0.0024, 0.9673], ["O", 0.4333, 0.1729, 0.6804], ["O", 0.5887, 0.463, 0.6884], ["O", 0.9964, 0.4087, 0.7414], ["Sm", 0.15, 0.3384, 0.7244], ["Sm", 0.2313, 0.9691, 0.6648], ["O", 0.0079, 0.1583, 0.8309], ["Sm", 0.346, 0.8795, 0.9324], ["Sm", 0.7896, 0.1696, 0.734], ["Si", 0.9359, 0.5023, 0.7248], ["O", 0.609, 0.2492, 0.814], ["O", 0.7967, 0.7117, 0.7199], ["Sm", 0.947, 0.9638, 0.7123], ["O", 0.1799, 0.6619, 0.9121], ["O", 0.0346, 0.8019, 0.8682], ["O", 0.1845, 0.4399, 0.6839], ["O", 0.7142, 0.8033, 0.8817], ["O", 0.0046, 0.0547, 0.6315], ["Sm", 0.1641, 0.1418, 0.9346], ["O", 0.6967, 0.2913, 0.761], ["O", 0.4422, 0.634, 0.9001], ["O", 0.498, 0.1647, 0.9114], ["O", 0.3408, 0.6901, 0.9637], ["Si", 0.8435, 0.0048, 0.9534], ["O", 0.9671, 0.3523, 0.8078], ["O", 0.117, 0.0025, 0.8145], ["O", 0.3145, 0.8398, 0.6868], ["O", 0.3391, 0.1791, 0.9635], ["O", 0.9951, 0.8801, 0.7551], ["Sm", 0.8296, 0.6314, 0.6772], ["Si", 0.4006, 0.7308, 0.8374], ["O", 0.9503, 0.1752, 0.7017], ["Sm", 0.5235, 0.3703, 0.9324], ["O", 0.2474, 0.8602, 0.7823], ["Si", 0.163, 0.9554, 0.8799], ["Sm", 0.6763, 0.1566, 0.9305], ["O", 0.0112, 0.4981, 0.9639], ["O", 0.9002, 0.0618, 0.921], ["O", 0.8323, 0.6682, 0.9645], ["Sm", 0.9152, 0.1563, 0.8773], ["Sm", 0.7823, 0.6389, 0.8689], ["O", 0.4887, 0.5032, 0.9633], ["Sm", 0.2607, 0.5123, 0.9329], ["Si", 0.5646, 0.8002, 0.891], ["O", 0.7874, 0.3853, 0.7083], ["Sm", 0.3688, 0.4354, 0.869], ["O", 0.4893, 0.9943, 0.6301], ["Si", 0.8567, 0.7161, 0.7519], ["Si", 0.3963, 0.8623, 0.7776], ["O", 0.8285, 0.0859, 0.7843], ["Sm", 0.5406, 0.2006, 0.865], ["Sm", 0.4986, 0.8542, 0.7077], ["O", 0.4278, 0.7733, 0.7532], ["O", 0.5705, 0.9184, 0.9146], ["O", 0.3589, 0.6755, 0.6286], ["O", 0.5003, 0.8462, 0.8622], ["O", 0.6381, 0.3356, 0.6319], ["O", 0.4266, 0.5971, 0.8358], ["O", 0.5739, 0.4254, 0.8762], ["O", 0.5036, 0.7045, 0.6765], ["O", 0.3138, 0.1417, 0.629], ["Sm", 0.1861, 0.6319, 0.6644], ["O", 0.1677, 0.8057, 0.6312], ["O", 0.906, 0.5879, 0.7539], ["Sm", 0.0245, 0.2531, 0.6537], ["O", 0.8283, 0.1424, 0.9664], ["O", 0.2305, 0.6874, 0.8412], ["O", 0.8718, 0.5507, 0.8983], ["O", 0.1794, 0.9532, 0.9144], ["Sm", 0.4409, 0.3473, 0.6529], ["Sm", 0.9889, 0.6548, 0.9384], ["O", 0.743, 0.6937, 0.7775], ["O", 0.9089, 0.5961, 0.8312], ["O", 0.8144, 0.1754, 0.6315], ["O", 0.7469, 0.206, 0.8815], ["O", 0.303, 0.263, 0.837], ["O", 0.4614, 0.8222, 0.8066], ["O", 0.2209, 0.3486, 0.6285], ["O", 0.8225, 0.6614, 0.6319], ["O", 0.5091, 0.0137, 0.9647], ["O", 0.0223, 0.6145, 0.6993], ["Si", 0.5124, 0.6959, 0.6425], ["O", 0.1584, 0.3199, 0.9635], ["Sm", 0.1234, 0.8034, 0.8237], ["Sm", 0.6695, 0.853, 0.7755], ["Sm", 0.5538, 0.2931, 0.7173], ["O", 0.6121, 0.093, 0.7046], ["O", 0.1704, 0.8332, 0.9651], ["O", 0.7227, 0.9326, 0.7328], ["O", 0.5296, 0.0295, 0.7731], ["Si", 0.5559, 0.1909, 0.7812], ["Si", 0.9799, 0.214, 0.7981], ["O", 0.1771, 0.1475, 0.7244], ["O", 0.3165, 0.3375, 0.9135], ["O", 0.0092, 0.8705, 0.6803]]}, "structure_after_r2scan": {"lattice_angstrom": [[9.228, 5.328, 0.0], [-9.228, 5.328, 0.0], [0.0, 0.0, 46.084]], "sites_fractional": [["Si", 0.9968, 0.5, 0.5965], ["Si", 0.1641, 0.8295, 0.595], ["Si", 0.0013, 0.0009, 0.596], ["Si", 0.1681, 0.3366, 0.5941], ["Si", 0.3347, 0.6693, 0.591], ["Si", 0.329, 0.1626, 0.5953], ["Si", 0.5011, 0.5054, 0.5914], ["Si", 0.6666, 0.8356, 0.5931], ["Si", 0.4941, 0.9984, 0.5947], ["Si", 0.6671, 0.3381, 0.596], ["Si", 0.8314, 0.6695, 0.5943], ["Si", 0.8263, 0.1671, 0.5955], ["C", 0.1645, 0.6637, 0.581], ["C", 0.3296, 0.9983, 0.5809], ["C", 0.1659, 0.168, 0.5813], ["C", 0.3324, 0.501, 0.5793], ["C", 0.501, 0.8367, 0.5798], ["C", 0.498, 0.3342, 0.5821], ["C", 0.6668, 0.6702, 0.5794], ["C", 0.8335, 0.0024, 0.5822], ["C", 0.6625, 0.1681, 0.5817], ["C", 0.8332, 0.5018, 0.5815], ["C", 0.9999, 0.8351, 0.5814], ["C", 0.9971, 0.3331, 0.5823], ["Si", 0.1655, 0.6657, 0.54], ["Si", 0.3324, 0.9997, 0.5402], ["Si", 0.1664, 0.1664, 0.5404], ["Si", 0.3326, 0.4995, 0.539], ["Si", 0.5004, 0.8345, 0.5394], ["Si", 0.4997, 0.333, 0.5404], ["Si", 0.6671, 0.6675, 0.5392], ["Si", 0.8336, 0.0005, 0.5405], ["Si", 0.666, 0.1671, 0.5405], ["Si", 0.8336, 0.5001, 0.5405], ["Si", 0.0004, 0.8341, 0.5405], ["Si", 0.999, 0.3332, 0.5407], ["C", 0.1667, 0.5, 0.5265], ["C", 0.3333, 0.8333, 0.5265], ["C", 0.1667, 1.0, 0.5265], ["C", 0.3333, 0.3333, 0.5265], ["C", 0.5, 0.6667, 0.5265], ["C", 0.5, 0.1667, 0.5265], ["C", 0.6667, 0.5, 0.5265], ["C", 0.8333, 0.8333, 0.5265], ["C", 0.6667, 1.0, 0.5265], ["C", 0.8333, 0.3333, 0.5265], ["C", 0.0, 0.6667, 0.5265], ["C", 0.0, 0.1667, 0.5265], ["Si", 0.1667, 0.5, 0.4854], ["Si", 0.3333, 0.8333, 0.4854], ["Si", 0.1667, 1.0, 0.4854], ["Si", 0.3333, 0.3333, 0.4854], ["Si", 0.5, 0.6667, 0.4854], ["Si", 0.5, 0.1667, 0.4854], ["Si", 0.6667, 0.5, 0.4854], ["Si", 0.8333, 0.8333, 0.4854], ["Si", 0.6667, 1.0, 0.4854], ["Si", 0.8333, 0.3333, 0.4854], ["Si", 0.0, 0.6667, 0.4854], ["Si", 0.0, 0.1667, 0.4854], ["C", 0.1667, 0.6667, 0.4717], ["C", 0.3333, 0.0, 0.4717], ["C", 0.1667, 0.1667, 0.4717], ["C", 0.3333, 0.5, 0.4717], ["C", 0.5, 0.8333, 0.4717], ["C", 0.5, 0.3333, 0.4717], ["C", 0.6667, 0.6667, 0.4717], ["C", 0.8333, 0.0, 0.4717], ["C", 0.6667, 0.1667, 0.4717], ["C", 0.8333, 0.5, 0.4717], ["C", 0.0, 0.8333, 0.4717], ["C", 0.0, 0.3333, 0.4717], ["Si", 0.1667, 0.6667, 0.4307], ["Si", 0.3333, 0.0, 0.4307], ["Si", 0.1667, 0.1667, 0.4307], ["Si", 0.3333, 0.5, 0.4307], ["Si", 0.5, 0.8333, 0.4307], ["Si", 0.5, 0.3333, 0.4307], ["Si", 0.6667, 0.6667, 0.4307], ["Si", 0.8333, 0.0, 0.4307], ["Si", 0.6667, 0.1667, 0.4307], ["Si", 0.8333, 0.5, 0.4307], ["Si", 0.0, 0.8333, 0.4307], ["Si", 0.0, 0.3333, 0.4307], ["C", 1.0, 0.5, 0.4172], ["C", 0.1667, 0.8333, 0.4172], ["C", 0.0, 0.0, 0.4172], ["C", 0.1667, 0.3333, 0.4172], ["C", 0.3333, 0.6667, 0.4172], ["C", 0.3333, 0.1667, 0.4172], ["C", 0.5, 0.5, 0.4172], ["C", 0.6667, 0.8333, 0.4172], ["C", 0.5, 1.0, 0.4172], ["C", 0.6667, 0.3333, 0.4172], ["C", 0.8333, 0.6667, 0.4172], ["C", 0.8333, 0.1667, 0.4172], ["Si", 1.0, 0.5, 0.3761], ["Si", 0.1667, 0.8333, 0.3761], ["Si", 0.0, 0.0, 0.3761], ["Si", 0.1667, 0.3333, 0.3761], ["Si", 0.3333, 0.6667, 0.3761], ["Si", 0.3333, 0.1667, 0.3761], ["Si", 0.5, 0.5, 0.3761], ["Si", 0.6667, 0.8333, 0.3761], ["Si", 0.5, 1.0, 0.3761], ["Si", 0.6667, 0.3333, 0.3761], ["Si", 0.8333, 0.6667, 0.3761], ["Si", 0.8333, 0.1667, 0.3761], ["C", 0.1667, 0.6667, 0.3624], ["C", 0.3333, 0.0, 0.3624], ["C", 0.1667, 0.1667, 0.3624], ["C", 0.3333, 0.5, 0.3624], ["C", 0.5, 0.8333, 0.3624], ["C", 0.5, 0.3333, 0.3624], ["C", 0.6667, 0.6667, 0.3624], ["C", 0.8333, 0.0, 0.3624], ["C", 0.6667, 0.1667, 0.3624], ["C", 0.8333, 0.5, 0.3624], ["C", 0.0, 0.8333, 0.3624], ["C", 0.0, 0.3333, 0.3624], ["H", 0.1667, 0.6667, 0.3392], ["H", 0.3333, 0.0, 0.3392], ["H", 0.1667, 0.1667, 0.3392], ["H", 0.3333, 0.5, 0.3392], ["H", 0.5, 0.8333, 0.3392], ["H", 0.5, 0.3333, 0.3392], ["H", 0.6667, 0.6667, 0.3392], ["H", 0.8333, 0.0, 0.3392], ["H", 0.6667, 0.1667, 0.3392], ["H", 0.8333, 0.5, 0.3392], ["H", 0.0, 0.8333, 0.3392], ["H", 0.0, 0.3333, 0.3392], ["Si", 0.0018, 0.4995, 0.9993], ["Si", 0.1695, 0.8331, 0.0009], ["Si", 0.0021, 0.9981, 0.0038], ["Si", 0.1647, 0.3289, 0.9993], ["Si", 0.336, 0.673, 0.9999], ["Si", 0.3371, 0.1679, 0.9992], ["Si", 0.4969, 0.5013, 0.9983], ["Si", 0.6697, 0.834, 0.0008], ["Si", 0.5041, 0.0035, 0.0], ["Si", 0.6693, 0.3355, 0.9988], ["Si", 0.8297, 0.6641, 0.9997], ["Si", 0.8349, 0.1655, 0.0029], ["C", 0.1678, 0.6663, 0.014], ["C", 0.3363, 0.0015, 0.0135], ["C", 0.1696, 0.1664, 0.0139], ["C", 0.3309, 0.5006, 0.0124], ["C", 0.5041, 0.8364, 0.0134], ["C", 0.5023, 0.3361, 0.0125], ["C", 0.6644, 0.6658, 0.0133], ["C", 0.8348, 0.9992, 0.0156], ["C", 0.6692, 0.1693, 0.0136], ["C", 0.8346, 0.4998, 0.0132], ["C", 0.0001, 0.8305, 0.0139], ["C", 0.0011, 0.3327, 0.0136], ["Si", 0.1666, 0.6662, 0.0546], ["Si", 0.334, 0.0004, 0.0545], ["Si", 0.1678, 0.1671, 0.0548], ["Si", 0.3326, 0.5, 0.054], ["Si", 0.5006, 0.8337, 0.0546], ["Si", 0.5007, 0.3341, 0.0539], ["Si", 0.6657, 0.666, 0.0544], ["Si", 0.8331, 0.9995, 0.0558], ["Si", 0.6668, 0.1675, 0.0547], ["Si", 0.8333, 0.4998, 0.0542], ["Si", 0.9998, 0.8321, 0.0549], ["Si", 0.0005, 0.3338, 0.0547], ["C", 0.1667, 0.5, 0.0682], ["C", 0.3333, 0.8333, 0.0682], ["C", 0.1667, 1.0, 0.0682], ["C", 0.3333, 0.3333, 0.0682], ["C", 0.5, 0.6667, 0.0682], ["C", 0.5, 0.1667, 0.0682], ["C", 0.6667, 0.5, 0.0682], ["C", 0.8333, 0.8333, 0.0682], ["C", 0.6667, 1.0, 0.0682], ["C", 0.8333, 0.3333, 0.0682], ["C", 0.0, 0.6667, 0.0682], ["C", 0.0, 0.1667, 0.0682], ["Si", 0.1667, 0.5, 0.1093], ["Si", 0.3333, 0.8333, 0.1093], ["Si", 0.1667, 1.0, 0.1093], ["Si", 0.3333, 0.3333, 0.1093], ["Si", 0.5, 0.6667, 0.1093], ["Si", 0.5, 0.1667, 0.1093], ["Si", 0.6667, 0.5, 0.1093], ["Si", 0.8333, 0.8333, 0.1093], ["Si", 0.6667, 1.0, 0.1093], ["Si", 0.8333, 0.3333, 0.1093], ["Si", 0.0, 0.6667, 0.1093], ["Si", 0.0, 0.1667, 0.1093], ["C", 0.1667, 0.6667, 0.123], ["C", 0.3333, 0.0, 0.123], ["C", 0.1667, 0.1667, 0.123], ["C", 0.3333, 0.5, 0.123], ["C", 0.5, 0.8333, 0.123], ["C", 0.5, 0.3333, 0.123], ["C", 0.6667, 0.6667, 0.123], ["C", 0.8333, 0.0, 0.123], ["C", 0.6667, 0.1667, 0.123], ["C", 0.8333, 0.5, 0.123], ["C", 0.0, 0.8333, 0.123], ["C", 0.0, 0.3333, 0.123], ["Si", 0.1667, 0.6667, 0.1639], ["Si", 0.3333, 0.0, 0.1639], ["Si", 0.1667, 0.1667, 0.1639], ["Si", 0.3333, 0.5, 0.1639], ["Si", 0.5, 0.8333, 0.1639], ["Si", 0.5, 0.3333, 0.1639], ["Si", 0.6667, 0.6667, 0.1639], ["Si", 0.8333, 0.0, 0.1639], ["Si", 0.6667, 0.1667, 0.1639], ["Si", 0.8333, 0.5, 0.1639], ["Si", 0.0, 0.8333, 0.1639], ["Si", 0.0, 0.3333, 0.1639], ["C", 1.0, 0.5, 0.1775], ["C", 0.1667, 0.8333, 0.1775], ["C", 0.0, 0.0, 0.1775], ["C", 0.1667, 0.3333, 0.1775], ["C", 0.3333, 0.6667, 0.1775], ["C", 0.3333, 0.1667, 0.1775], ["C", 0.5, 0.5, 0.1775], ["C", 0.6667, 0.8333, 0.1775], ["C", 0.5, 1.0, 0.1775], ["C", 0.6667, 0.3333, 0.1775], ["C", 0.8333, 0.6667, 0.1775], ["C", 0.8333, 0.1667, 0.1775], ["Si", 1.0, 0.5, 0.2185], ["Si", 0.1667, 0.8333, 0.2185], ["Si", 0.0, 0.0, 0.2185], ["Si", 0.1667, 0.3333, 0.2185], ["Si", 0.3333, 0.6667, 0.2185], ["Si", 0.3333, 0.1667, 0.2185], ["Si", 0.5, 0.5, 0.2185], ["Si", 0.6667, 0.8333, 0.2185], ["Si", 0.5, 1.0, 0.2185], ["Si", 0.6667, 0.3333, 0.2185], ["Si", 0.8333, 0.6667, 0.2185], ["Si", 0.8333, 0.1667, 0.2185], ["C", 0.1667, 0.6667, 0.2322], ["C", 0.3333, 0.0, 0.2322], ["C", 0.1667, 0.1667, 0.2322], ["C", 0.3333, 0.5, 0.2322], ["C", 0.5, 0.8333, 0.2322], ["C", 0.5, 0.3333, 0.2322], ["C", 0.6667, 0.6667, 0.2322], ["C", 0.8333, 0.0, 0.2322], ["C", 0.6667, 0.1667, 0.2322], ["C", 0.8333, 0.5, 0.2322], ["C", 0.0, 0.8333, 0.2322], ["C", 0.0, 0.3333, 0.2322], ["H", 0.1667, 0.6667, 0.2554], ["H", 0.3333, 0.0, 0.2554], ["H", 0.1667, 0.1667, 0.2554], ["H", 0.3333, 0.5, 0.2554], ["H", 0.5, 0.8333, 0.2554], ["H", 0.5, 0.3333, 0.2554], ["H", 0.6667, 0.6667, 0.2554], ["H", 0.8333, 0.0, 0.2554], ["H", 0.6667, 0.1667, 0.2554], ["H", 0.8333, 0.5, 0.2554], ["H", 0.0, 0.8333, 0.2554], ["H", 0.0, 0.3333, 0.2554], ["Sm", 0.6088, 0.152, 0.6608], ["Sm", 0.1616, 0.9994, 0.7661], ["O", 0.2936, 0.9519, 0.8638], ["O", 0.6708, 0.3305, 0.9628], ["O", 0.3988, 0.191, 0.7658], ["O", 0.6483, 0.8206, 0.6295], ["Sm", 0.0015, 0.4728, 0.8763], ["O", 0.0619, 0.1512, 0.7761], ["O", 0.0965, 0.0324, 0.8725], ["O", 0.6999, 0.8578, 0.9647], ["Si", 0.1331, 0.0816, 0.8375], ["O", 0.9953, 0.5001, 0.6326], ["O", 0.5019, 0.5327, 0.6276], ["Sm", 0.8213, 0.3898, 0.7968], ["O", 0.0844, 0.3186, 0.8795], ["O", 0.9867, 0.9977, 0.9674], ["O", 0.422, 0.1742, 0.6878], ["O", 0.5994, 0.4615, 0.6804], ["O", 0.9519, 0.3291, 0.7441], ["Sm", 0.1129, 0.2563, 0.728], ["Sm", 0.2132, 0.9417, 0.6681], ["O", 0.9824, 0.0851, 0.8305], ["Sm", 0.351, 0.8742, 0.9324], ["Sm", 0.741, 0.0945, 0.7375], ["Si", 0.9195, 0.4381, 0.7249], ["O", 0.5804, 0.2073, 0.8117], ["O", 0.7425, 0.6088, 0.7247], ["Sm", 0.8879, 0.8739, 0.7117], ["O", 0.159, 0.6217, 0.911], ["O", 0.0226, 0.7565, 0.8709], ["O", 0.2038, 0.3624, 0.6865], ["O", 0.7329, 0.8181, 0.8788], ["O", 0.0077, 0.0132, 0.6316], ["Sm", 0.1711, 0.1387, 0.9326], ["O", 0.6657, 0.2545, 0.759], ["O", 0.4638, 0.635, 0.8985], ["O", 0.4969, 0.1662, 0.9109], ["O", 0.3464, 0.6954, 0.9643], ["Si", 0.8453, 0.0005, 0.9539], ["O", 0.9319, 0.2739, 0.8085], ["O", 0.1212, 0.9542, 0.8169], ["O", 0.2852, 0.7909, 0.6854], ["O", 0.3375, 0.1714, 0.9638], ["O", 0.9338, 0.809, 0.7581], ["Sm", 0.8336, 0.5593, 0.665], ["Si", 0.4107, 0.721, 0.8375], ["O", 0.911, 0.1067, 0.7039], ["Sm", 0.5565, 0.4034, 0.9288], ["O", 0.2031, 0.8021, 0.7774], ["Si", 0.1478, 0.9136, 0.8816], ["Sm", 0.6898, 0.1737, 0.9309], ["O", 0.0071, 0.4983, 0.964], ["O", 0.9014, 0.0511, 0.9214], ["O", 0.8207, 0.6589, 0.9647], ["Sm", 0.8779, 0.0966, 0.8752], ["Sm", 0.7659, 0.619, 0.8649], ["O", 0.4836, 0.5031, 0.9629], ["Sm", 0.2715, 0.5089, 0.9347], ["Si", 0.5787, 0.8019, 0.8899], ["O", 0.7702, 0.3424, 0.7058], ["Sm", 0.336, 0.4232, 0.8647], ["O", 0.4842, 0.9895, 0.6299], ["Si", 0.8256, 0.6361, 0.7548], ["Si", 0.3648, 0.8275, 0.7782], ["O", 0.7794, 0.0018, 0.7889], ["Sm", 0.5199, 0.1858, 0.863], ["Sm", 0.4594, 0.7921, 0.7106], ["O", 0.4061, 0.7221, 0.7614], ["O", 0.5927, 0.9278, 0.912], ["O", 0.3599, 0.6721, 0.627], ["O", 0.5113, 0.8424, 0.8611], ["O", 0.6698, 0.345, 0.6315], ["O", 0.4893, 0.6369, 0.8252], ["O", 0.5538, 0.4118, 0.8691], ["O", 0.4669, 0.6528, 0.6747], ["O", 0.3241, 0.1542, 0.6308], ["Sm", 0.1856, 0.5728, 0.6632], ["O", 0.1611, 0.8098, 0.6296], ["O", 0.9047, 0.5347, 0.7533], ["Sm", 0.9947, 0.1772, 0.6563], ["O", 0.8338, 0.1408, 0.9665], ["O", 0.2428, 0.6122, 0.8475], ["O", 0.8076, 0.5187, 0.9028], ["O", 0.1616, 0.9201, 0.916], ["Sm", 0.3859, 0.3433, 0.6605], ["Sm", 0.9857, 0.6605, 0.9367], ["O", 0.7166, 0.5876, 0.7825], ["O", 0.915, 0.547, 0.834], ["O", 0.8141, 0.1658, 0.6317], ["O", 0.7709, 0.2314, 0.8804], ["O", 0.2842, 0.2273, 0.837], ["O", 0.3928, 0.8249, 0.8132], ["O", 0.1811, 0.3509, 0.6299], ["O", 0.8161, 0.6702, 0.6286], ["O", 0.5149, 0.0135, 0.9645], ["O", 0.0352, 0.5347, 0.7013], ["Si", 0.5062, 0.6787, 0.6411], ["O", 0.1568, 0.3122, 0.9637], ["Sm", 0.1419, 0.7567, 0.8277], ["Sm", 0.6386, 0.758, 0.7806], ["Sm", 0.5662, 0.3404, 0.7203], ["O", 0.5912, 0.021, 0.7019], ["O", 0.1734, 0.8304, 0.9657], ["O", 0.6778, 0.8515, 0.7364], ["O", 0.4817, 0.9944, 0.7686], ["Si", 0.5217, 0.1615, 0.7787], ["Si", 0.9377, 0.1317, 0.799], ["O", 0.1247, 0.0529, 0.7216], ["O", 0.3283, 0.3436, 0.9107], ["O", 0.9821, 0.7907, 0.682]]}, "definitions": "The barrier for holes is the channel's valence edge less the insulator's, and that for electrons is the insulator's conduction edge less the channel's. By our own rule, the glass's valence edge passes over one filled level for every 20 anions, which in oxides usually puts it 0.2 to 0.7 eV under the highest, and with nitrogen can put it further. Its conduction edge passes over up to as many empty levels that are spread over fewer than ten atoms.", "run_times": ["r²SCAN and HSE06 on the channel's crystal in our DFT code (8 atoms): 8 s on 16 vCPUs (Intel Xeon).", "melt, quench and vibrations of the glass with PET-MAD, 6 runs (98 atoms): 965 to 2,039 s each on 4 vCPUs (AMD EPYC, Intel Xeon).", "r²SCAN relaxation of the glass in our DFT code, 6 runs (98 atoms): 148 to 1,023 s each on 16 vCPUs (Intel Xeon).", "levels of the glass in our DFT code, once with HSE06 and twice with dielectric-dependent PBE0, 6 runs (98 atoms): 251 to 638 s each on 16 vCPUs (Intel Xeon).", "melt and quench of the insulator on the channel with PET-MAD, 10 runs (278 atoms): 823 to 2,029 s each on 16 vCPUs (AMD EPYC, Intel Xeon).", "r²SCAN relaxation of the stack in our DFT code, 10 runs (374 atoms): 211 to 710 s each on 16 vCPUs (Intel Xeon)."]}